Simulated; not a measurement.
{"formula": "InGa7O12", "space_group": "P-1", "property": "point defect", "of": {"defect": "interstitial H"}, "method": {"name": "HSE06 supercell at one k-point, with the atoms held where r²SCAN left them after a search in PBEsol, and corrected for its size", "program": "VASP 6.6.1, with our DFT code for the band gap and the permittivities, and pydefect 0.10.1 for the correction", "known_error": "Hydrogen's levels were 0.09 eV from measured ones on average in eight semiconductors, though in wide gaps it came out deep where a shallow state is also seen."}, "notes": ["Charges from +1 to −1 were calculated, in a supercell of 120 atoms whose images lie 9.9 Å apart. There, at one mean-value k-point, away from Γ, VASP relaxed eleven defect structures with PBEsol, and then, with r²SCAN, the best at each charge that the defect held. A relaxation stops, often at its first step in the second functional, once it is predicted to gain under 4 meV more in the first or 8 meV in the second, and that gain is counted. One that runs out of steps may have up to 50 meV left. The size correction (after Kumagai and Oba) uses a static permittivity of 9.9 to 12.3 by axis.", "Only its likeliest places were calculated, so a lower one may have been missed. Only the nearest neighbours are listed, so longer bonds may be left out.", "The remaining notes are on the crystal's structure and ground state.", "The gap in r²SCAN is typically 20 to 30% too narrow, by our tests."], "caution": "Some of these results are doubtful; see the notes after them.", "values": {"host_band_gap_eV": 3.94, "stable_charges": [1, 0], "transition_levels": [{"charges": "+1/0", "above_valence_band_eV": 3.91, "below_conduction_band_eV": 0.03, "kind": "shallow donor"}]}, "structure": {"cell": {"a": 7.648, "b": 7.747, "c": 8.508, "alpha": 72.23, "beta": 75.52, "gamma": 67.08}, "sites": [["In", "2i", 0.0227, 0.2895, 0.2882], ["Ga", "2i", 0.0923, 0.0959, 0.7071], ["Ga", "2i", 0.1645, 0.6662, 0.0469], ["Ga", "2i", 0.2274, 0.4593, 0.4589], ["Ga", "2i", 0.2801, 0.0402, 0.0355], ["Ga", "2i", 0.3498, 0.8414, 0.4509], ["Ga", "2i", 0.4175, 0.4071, 0.7948], ["Ga", "2i", 0.4774, 0.2107, 0.2099], ["O", "2i", 0.0352, 0.3173, 0.536], ["O", "2i", 0.0561, 0.2724, 0.0384], ["O", "2i", 0.1259, 0.8711, 0.1334], ["O", "2i", 0.1369, 0.8988, 0.6093], ["O", "2i", 0.2163, 0.4606, 0.6877], ["O", "2i", 0.2259, 0.4456, 0.2201], ["O", "2i", 0.3023, 0.0197, 0.8104], ["O", "2i", 0.3021, 0.0537, 0.2687], ["O", "2i", 0.3708, 0.6182, 0.8786], ["O", "2i", 0.3724, 0.6361, 0.3702], ["O", "2i", 0.4452, 0.2248, 0.4411], ["O", "2i", 0.4649, 0.1912, 0.973]], "relaxed_in": "r²SCAN", "starting_structure": "an ordered model of a disordered alloy, made by putting other elements into a structure from the Materials Project or the Crystallography Open Database and relaxing it with the learned potential PET-OMat"}, "ground_state": {"method": "r²SCAN", "program": "our DFT code", "energy_above_hull_meV_per_atom": 7, "magnetic_order": "none"}, "notes_on_the_results": {"notes": ["VASP then ran HSE06 on two of the defect's structures and on the perfect cell, with the atoms held. Those are the states that were stable in r²SCAN or might become so, and the hybrid hasn't tested any other charge. The valence-band top is the perfect cell's highest level, moved by r²SCAN's step from its k-point to the true top, and the gap of 3.9 eV is HSE06's by our DFT code.", "As the Fermi level rises through the gap, the defect's charge goes from +1 to 0. (+1/0) is shallow: no deeper state of its electron was found, and a hydrogen-like model with a calculated band mass of 0.26 free-electron masses binds it by roughly 0.03 eV. No negative state was found to be stable in the gap.", "Counting from the valence-band top, the study from r²SCAN's energies, in the same gap, has (+1/0) shallow, about 0.03 eV from the conduction-band bottom by a hydrogen-like model.", "At a charge of +1, it has 1 O at 1.00 Å.", "In HSE06 some of the charge is in a band at a charge of 0, so that state is left out.", "These further numbers aren't settled. A state at a charge of 0 isn't counted, since some of the charge is in a band. If it is counted, then by HSE06's own states, at +1 and 0, (+1/0) lies 0.56 eV inside the conduction band. The energy of so spread an electron depends on the cell. At its one k-point, the perfect crystal's lowest empty level lies 0.67 eV above the conduction-band bottom, and the electron gains up to 0.10 eV by exchange with itself.", "A shallow level's depth isn't the hybrid's own, since the model takes its mass and permittivity from the study in r²SCAN. HSE06 often makes so wide a gap too narrow, by a few tenths of an eV or, in the widest, by over 2 eV, so levels may lie further from one edge or both than is given, and one just inside the true gap may be missed."]}, "run_times": {"this_property": ["Our DFT code, r²SCAN single point (40 atoms, 3×3×3 k-mesh): 18 s on 4 vCPUs (Intel Xeon 6975P-C).", "Our DFT code, HSE06 single point (40 atoms, 3×3×3 k-mesh): 2.3 min on 32 vCPUs (AMD EPYC).", "Our DFT code, r²SCAN single point with band energies (40 atoms, 48 k-points, bands at 4 k-points): 41 s on 4 vCPUs (Intel Xeon 6975P-C).", "Our DFT code, r²SCAN DFPT Γ-point phonons, permittivity and Born charges with their ground state (40 atoms, 48 k-points, further k-points of its own for the field's response): 7.9 min on 16 vCPUs (AMD EPYC).", "pydefect, finite-size charge corrections, 12 runs: 2 to 4 s each on 4 vCPUs, summing to 29 s.", "Its runs, timed or not, include those on the perfect crystal, and the semilocal search for the defect's structures."]}}